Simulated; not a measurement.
{"formula": "Cs2SO4", "space_group": "Pnma", "property": "the optical frequencies, with the atoms that move in each", "method": {"name": "lattice dynamics at Γ, starting from the crystal as relaxed in LAK", "program": "VASP 6.6.1", "run_in": "LAK", "as_run": ["VASP calculated the vibrations at Γ from displacements in LAK, for the relaxed crystal."], "in_general": "The harmonic frequencies at the zone centre of the primitive cell are calculated in the ground state's own method and magnetic order, for a metal or an insulator. They leave out the longitudinal shift, anharmonicity and the rest of the zone, so they can't show that a crystal is stable. Against 15 or more crystals' measurements, r²SCAN's and HSE06's highest frequency was typically 2 or 3% off, more if soft. Our DFT code gives the force constants, or VASP the forces on displaced atoms, from which our own scripts take them. The scripts impose the crystal's symmetry and the acoustic sum rule, and find the modes."}, "notes": ["VASP calculated the vibrations at Γ from displacements in LAK, for the relaxed crystal."], "values": {"lowest_optical_vibration_at_Γ_in_cm⁻¹": 42, "highest_vibration_at_Γ_without_the_longitudinal_shift_in_cm⁻¹": 1132}, "structure": {"cell": {"a": 8.211, "b": 6.262, "c": 10.955}, "sites": [["Cs", "4c", 0.0114, 0.25, 0.2017], ["Cs", "4c", 0.3245, 0.25, 0.9092], ["S", "4c", 0.2614, 0.25, 0.5826], ["O", "4c", 0.2037, 0.25, 0.4537], ["O", "4c", 0.4418, 0.25, 0.5871], ["O", "8d", 0.1975, 0.0563, 0.6449]], "relaxed_in": "LAK", "starting_structure": "a measured one from the Crystallography Open Database"}, "notes_on_the_results": {"notes": ["Optical vibrations at Γ in cm⁻¹, each with the element that has the largest share of its kinetic energy: 42 (78% Cs), 47 (84% Cs), 50 (75% Cs), 53 (89% Cs), 54 (89% Cs), 56 (99% Cs), 58 (77% Cs), 58 (91% Cs), 61 (81% Cs), 62 (97% Cs), 63 (97% Cs), 64 (98% Cs), 64 (85% Cs), 67 (92% Cs), 69 (100% Cs), 74 (95% Cs), 75 (84% Cs), 76 (95% Cs), 76 (95% Cs), 86 (87% Cs), 90 (72% O), 90 (88% Cs), 91 (76% O), 104 (69% O), 105 (79% O), 105 (75% O), 107 (80% O), 110 (70% O), 113 (91% O), 116 (56% O), 116 (96% O), 117 (96% O), 119 (86% O), 119 (50% O), 119 (55% O), 123 (94% O), 127 (62% O), 128 (76% O), 128 (69% O), 130 (68% O), 130 (75% O), 132 (74% O), 134 (83% O), 137 (66% O), 145 (68% O), 438 (100% O), 441 (100% O), 442 (100% O), 444 (100% O), 445 (100% O), 445 (100% O), 446 (100% O), 447 (100% O), 602 (77% O), 603 (78% O), 605 (79% O), 606 (78% O), 606 (77% O), 607 (77% O), 607 (78% O), 608 (78% O), 610 (78% O), 611 (80% O), 612 (79% O), 618 (80% O), 966 (100% O), 966 (100% O), 967 (100% O), 967 (100% O), 1078 (55% O), 1083 (54% O), 1084 (55% O), 1084 (54% O), 1084 (55% O), 1087 (54% O), 1087 (55% O), 1097 (55% O), 1109 (55% O), 1113 (54% O), 1130 (54% O), 1132 (54% O). In a polar crystal these are the transverse frequencies.", "Each element's frequency in cm⁻¹, if one of its atoms moved in every primitive cell, all in step, with the other atoms held, as a root mean square over sites and directions: Cs 72, S 795 and O 594. The root mean square of all the frequencies at Γ, with the three acoustic ones as zero, is 542 cm⁻¹."]}, "run_times": {"this_calculation": ["VASP, LAK forces in one displaced cell for Γ phonons, 26 runs (28 atoms, 24 k-points): 3.8 to 8.4 min each on 16 vCPUs, summing to 2.4 h."]}}